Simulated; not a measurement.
{"formula": "SrYAuTeSe2", "space_group": "Cmcm", "property": "band gap", "method": {"name": "HSE06, without phonons or spin–orbit coupling, but for the values that name the coupling", "program": "dft", "known_error": "In our tests on 150 semiconductors to which it gave 1 to 4 eV, HSE06 missed the measured gap by 0.3 eV on average, and was up to about 1 eV too narrow in ionic ones."}, "notes": ["HSE06's band edges were sought on its k-mesh, at points where the ground state's bands lie at or near their edges, and where its own levels pointed to a narrower gap. So a place that symmetry doesn't fix is usually taken from those bands, and is only rough.", "The change that spin–orbit coupling makes to the gap is from HSE06 made self-consistent with it.", "In our tests on 16 gaps under 4 eV, HSE06 with the coupling was 0.2 eV narrower than measured on average, and it can be 1 eV narrower in an ionic crystal.", "Coordinates of k are in the reciprocal axes of the conventional cell."], "values": {"band_gap_eV": 1.57, "gap_type": "direct", "valence_top_at": "near k = (0, 0.83, 0)", "conduction_bottom_at": "near k = (0, 0.83, 0)", "least_direct_gap_eV": 1.57, "band_gap_with_spin_orbit_eV": 1.5, "least_direct_gap_with_spin_orbit_eV": 1.5}, "structure": {"cell": {"a": 4.162, "b": 14.205, "c": 11.111}, "sites": [["Sr", "4c", 0, 0.2188, 0.25], ["Y", "4a", 0, 0, 0], ["Au", "4c", 0, 0.5288, 0.25], ["Te", "4c", 0, 0.8999, 0.25], ["Se", "8f", 0, 0.3648, 0.559]], "relaxed_in": "r²SCAN+rVV10", "starting_structure": "a calculated one from the Open Quantum Materials Database"}, "ground_state": {"method": "r²SCAN+rVV10", "program": "dft", "energy_above_hull_meV_per_atom": 110, "band_gap_eV": 1.17, "band_gap_with_spin_orbit_eV": 1.12, "magnetic_order": "none"}, "run_times": {"this_property": ["HSE06 single point with band energies, 2 runs (12 atoms): 13 s (12 k-points, bands at 2 k-points) and 38 s (81 k-points, bands at 5 k-points) on 16 vCPUs (AMD EPYC).", "HSE06+SOC single point with band energies (12 atoms, 12 k-points, bands at 2 k-points): 51 s on 32 vCPUs (AMD EPYC).", "Together these used 41 vCPU-minutes."]}}